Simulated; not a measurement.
{"material": "amorphous SiO₂/largely crystalline HfO₂ with an oxide layer of 50% Bi and 50% Rb", "family": "dipole layers between amorphous silica and largely crystalline hafnia", "design": {"dopant": "Rb", "codopant": "Bi", "share": 50}, "added_cations_1e14_per_cm2": {"Bi": 3.63, "Rb": 3.63}, "method": "Learned potentials made this structure. NEP89 quenched the two films, and PET-MAD relaxed them, and then, with every mass set to 25 u, melted the middle of the stack at 5000 K, held it at 3200 K for 4.5 ps, cooled it to 1400 K in 9 ps and then to 100 K, and relaxed it. r²SCAN at 500 eV (PAW, Γ point, dipole correction) then relaxed it for up to 12 steps, towards 0.12 eV/Å. Atoms tagged 0 stayed where the potentials put them, and those tagged 2 moved as one body. The undoped stacks' and crystalline oxides' values were calculated beforehand in the DFT code, with the same PAW files. A threshold shift is the vacuum step of a blank, which is the same stack with a layer of HfO₂, less this stack's.", "check_against_measurements": "This method missed its check: for six elements, differences between mean shifts were 0.32 V off, where 0.25 was allowed and predicting no change gives 0.44. That supports a large change's direction, and not its size. The other quantities are unchecked. No measured shift was compared for Bi. No measured shift was compared for Rb.", "limits": "There is no silicon channel, gate metal or fixed charge, and the layer was put at the interface by hand. The potentials have no explicit long-range electrostatics. PET-MAD's energies favour large dipoles more than r²SCAN's do, so it probably exaggerates differences between layers. The slab's free faces can set its gap. The melt's height is fixed by an assumed volume for each oxide, which the added thickness mostly repeats.", "note": "This is one small glass. Its step scatters from glass to glass by 0.6 to 1.2 V, depending on the layer, so only the mean of many is a prediction. A state's shares are as the DFT code divides it among the atoms, and another division would give other shares.", "zero_of_the_shifts": "The blank only adds HfO₂ to HfO₂, which should shift nothing, yet its vacuum step lies 0.26 ± 0.05 V from that of the stack with no layer, for an unknown cause. So the zero of these shifts is unsure by about that much, and those from the blank were mostly more negative than the measured ones.", "threshold_shift_of_all_cells_V": {"mean": -1.422, "standard_error": 0.084, "cells": 125, "mean_from_the_stack_with_no_layer": -1.171}, "r2SCAN": {"vacuum_step_hafnia_less_silica_eV": 0.158, "slab_gap_eV": 3.701, "highest_filled_state_shares": {"O": 0.95, "Si": 0.04, "Hf": 0.0, "Rb": 0.01, "Bi": 0.0}, "lowest_empty_state_shares": {"O": 0.41, "Si": 0.02, "Hf": 0.07, "Rb": 0.03, "Bi": 0.47}, "threshold_shift_V": -1.576, "largest_force_left_eV_per_angstrom": 0.084, "dopants": {"Bi": {"effective_coordination_number": 3.73, "oxygen_bond_angstrom": 2.206, "share_of_its_oxygens_on_Si": 0.47, "share_of_its_oxygens_on_Hf": 0.76}, "Rb": {"effective_coordination_number": 6.38, "oxygen_bond_angstrom": 2.899, "share_of_its_oxygens_on_Si": 0.79, "share_of_its_oxygens_on_Hf": 0.39}}, "Si_O_Si_bridges": 38, "oxygens_on_one_Si": 20, "O_O_bonds": 0}, "structure_from_the_learned_potentials": {"cell_angstrom": [10.5, 10.5, 30.0], "elements": "O O O O O O Si O O O O O Si Si O O Si O O Si O O Si Si O O O Si O Si Si O O O O O Si O O O Si O O Si Si Si O Si Si Si Si Si O O Si Si O O O O O Si O O Si O O O O O O O Hf O Hf Hf O Hf Hf Hf O Hf O O O O O O O Hf Hf O Hf Hf O O O O Hf O O O Hf O O O O Hf O O O O O Hf O O O Hf Hf Hf O Hf O O O Hf Hf O O O O O O O O O O Hf Hf O O O Hf O Rb Rb Bi Rb O Bi Bi O O Bi O O Rb O O O", "tags": "1101110100001111010000111111010101100110101000101111100111111001100000012111212122221221212121112122112121121112211121111222212211221222212111221111111111111111", "positions_angstrom": [[10.384, 6.995, 12.284], [2.6, 8.942, 13.128], [5.738, 10.232, 6.528], [7.958, 5.785, 16.84], [0.487, 0.161, 18.01], [3.281, 10.228, 10.83], [6.43, 6.566, 7.757], [4.571, 6.315, 14.239], [1.25, 0.537, 7.641], [0.655, 1.933, 5.521], [3.642, 8.702, 6.967], [6.142, 5.999, 9.278], [6.512, 6.005, 17.52], [5.278, 7.006, 10.276], [10.047, 1.409, 9.37], [2.921, 4.721, 15.63], [0.728, 7.141, 8.158], [5.006, 1.791, 10.4], [9.621, 7.134, 5.611], [8.644, 1.46, 8.496], [10.139, 5.967, 7.915], [3.02, 0.403, 5.848], [4.805, 5.299, 12.981], [7.63, 3.814, 13.049], [3.472, 7.573, 19.049], [7.132, 0.262, 10.833], [8.87, 8.541, 10.538], [1.422, 4.244, 15.171], [0.461, 9.756, 5.416], [1.561, 9.396, 18.34], [0.999, 1.764, 8.678], [4.73, 6.172, 11.554], [2.16, 6.698, 7.505], [0.713, 7.322, 9.788], [6.315, 4.768, 13.251], [4.944, 6.432, 7.042], [1.363, 0.512, 6.025], [7.538, 2.338, 9.309], [3.008, 9.915, 17.873], [7.773, 0.113, 8.27], [3.694, 0.96, 9.856], [8.379, 9.39, 6.099], [8.833, 4.995, 12.852], [7.14, 9.61, 7.156], [4.124, 10.233, 6.906], [3.674, 7.267, 7.677], [3.311, 10.481, 15.102], [10.28, 2.947, 6.506], [10.352, 8.053, 11.024], [7.491, 9.193, 11.297], [2.117, 10.013, 11.983], [6.671, 1.806, 10.604], [8.117, 2.82, 14.15], [0.056, 8.493, 7.562], [9.87, 8.713, 6.109], [2.4, 9.194, 14.732], [1.838, 0.959, 12.607], [0.742, 9.381, 11.36], [0.696, 8.066, 17.988], [0.853, 5.038, 13.838], [7.148, 2.866, 11.736], [9.252, 5.818, 6.559], [8.962, 2.128, 7.044], [6.197, 8.255, 10.774], [10.009, 5.94, 13.524], [9.746, 4.379, 5.915], [3.961, 7.389, 9.272], [6.796, 8.162, 7.82], [7.65, 5.815, 6.964], [4.055, 0.388, 8.399], [0.745, 3.134, 7.821], [2.307, 1.904, 9.652], [5.142, 6.642, 23.054], [1.97, 4.266, 20.363], [9.614, 6.893, 17.021], [1.054, 4.202, 18.485], [5.141, 2.758, 24.527], [6.983, 7.432, 20.301], [3.391, 4.054, 24.157], [4.353, 0.459, 16.786], [1.642, 2.759, 24.53], [6.893, 9.305, 24.155], [10.392, 0.275, 22.769], [6.891, 2.804, 22.573], [6.504, 5.924, 19.114], [5.144, 8.01, 24.525], [5.141, 10.45, 24.579], [2.816, 7.934, 15.651], [3.39, 2.803, 22.572], [3.947, 6.412, 16.098], [3.392, 9.304, 24.155], [8.75, 6.711, 20.973], [6.889, 4.054, 24.157], [10.387, 0.683, 20.037], [6.242, 9.202, 19.562], [4.246, 2.295, 15.982], [3.392, 0.276, 22.765], [7.258, 3.221, 19.385], [8.64, 6.64, 23.055], [10.395, 8.055, 22.569], [1.545, 9.402, 19.981], [8.645, 1.504, 20.89], [10.392, 9.302, 24.156], [1.607, 1.394, 20.911], [3.393, 5.527, 22.768], [9.544, 9.44, 20.281], [4.966, 1.429, 20.908], [1.641, 6.64, 23.053], [5.989, 10.034, 16.412], [0.839, 9.518, 15.076], [5.76, 7.354, 16.962], [8.642, 8.009, 24.526], [8.641, 10.451, 24.584], [6.669, 1.434, 19.711], [9.715, 6.653, 14.955], [1.577, 2.681, 14.757], [10.392, 2.802, 22.575], [7.249, 9.283, 17.738], [10.439, 7.642, 20.178], [3.232, 2.604, 20.422], [8.342, 7.725, 18.601], [5.143, 1.391, 23.055], [3.393, 8.054, 22.57], [1.641, 5.2, 24.58], [5.141, 5.2, 24.582], [4.151, 3.521, 17.606], [1.642, 1.39, 23.057], [8.643, 2.76, 24.53], [10.33, 5.83, 18.794], [2.508, 2.602, 18.406], [8.638, 5.2, 24.583], [6.89, 5.526, 22.767], [4.456, 4.034, 19.675], [6.895, 8.055, 22.57], [1.641, 8.009, 24.524], [6.894, 0.278, 22.767], [1.642, 10.45, 24.583], [3.372, 5.836, 20.035], [10.391, 4.054, 24.159], [8.89, 8.888, 16.453], [5.058, 6.867, 20.983], [1.661, 6.794, 20.922], [8.644, 1.392, 23.058], [10.389, 5.527, 22.769], [8.021, 3.045, 16.695], [9.543, 1.081, 12.521], [3.367, 2.115, 13.804], [7.058, 7.51, 14.391], [7.914, 0.534, 18.326], [9.971, 0.132, 16.076], [8.893, 3.748, 20.572], [7.841, 9.278, 12.811], [5.185, 1.714, 18.276], [3.842, 9.028, 20.458], [5.468, 4.898, 16.877], [3.707, 4.141, 12.843], [1.935, 4.939, 10.939], [2.922, 5.297, 18.041], [0.469, 4.445, 16.494], [10.219, 2.779, 19.157]]}, "structure_after_r2SCAN": {"cell_angstrom": [10.5, 10.5, 30.0], "elements": "O O O O O O Si O O O O O Si Si O O Si O O Si O O Si Si O O O Si O Si Si O O O O O Si O O O Si O O Si Si Si O Si Si Si Si Si O O Si Si O O O O O Si O O Si O O O O O O O Hf O Hf Hf O Hf Hf Hf O Hf O O O O O O O Hf Hf O Hf Hf O O O O Hf O O O Hf O O O O Hf O O O O O Hf O O O Hf Hf Hf O Hf O O O Hf Hf O O O O O O O O O O Hf Hf O O O Hf O Rb Rb Bi Rb O Bi Bi O O Bi O O Rb O O O", "tags": "1101110100001111010000111111010101100110101000101111100111111001100000012111212122221221212121112122112121121112211121111222212211221222212111221111111111111111", "positions_angstrom": [[10.107, 7.081, 12.142], [2.251, 8.948, 12.938], [5.738, 10.232, 6.528], [7.329, 5.595, 16.526], [-0.244, 0.038, 17.651], [3.189, 10.197, 10.745], [6.43, 6.566, 7.757], [4.123, 6.272, 14.152], [1.25, 0.537, 7.641], [0.655, 1.933, 5.521], [3.642, 8.702, 6.967], [6.142, 5.999, 9.278], [5.935, 5.886, 17.276], [5.251, 6.992, 10.278], [10.042, 1.425, 9.368], [2.387, 4.686, 15.376], [0.728, 7.141, 8.158], [4.925, 1.811, 10.356], [9.621, 7.134, 5.611], [8.644, 1.46, 8.496], [10.139, 5.967, 7.915], [3.02, 0.403, 5.848], [4.498, 5.264, 12.933], [7.363, 3.895, 12.944], [2.829, 7.388, 18.636], [7.02, 0.292, 10.8], [8.716, 8.58, 10.356], [0.904, 4.197, 14.89], [0.461, 9.756, 5.416], [0.822, 9.292, 18.012], [0.999, 1.764, 8.678], [4.697, 6.174, 11.548], [2.16, 6.698, 7.505], [0.652, 7.314, 9.771], [5.95, 4.634, 13.339], [4.944, 6.432, 7.042], [1.363, 0.512, 6.025], [7.522, 2.339, 9.288], [2.303, 9.808, 17.648], [7.773, 0.113, 8.27], [3.643, 0.956, 9.833], [8.379, 9.39, 6.099], [8.377, 5.174, 12.569], [7.14, 9.61, 7.156], [4.124, 10.233, 6.906], [3.674, 7.267, 7.677], [2.563, 10.551, 14.917], [10.28, 2.947, 6.506], [10.186, 8.11, 10.885], [7.43, 9.232, 11.232], [1.908, 10.04, 11.778], [6.574, 1.833, 10.542], [8.045, 2.956, 13.989], [0.056, 8.493, 7.562], [9.87, 8.713, 6.109], [1.807, 9.181, 14.496], [1.608, 1.013, 12.293], [0.543, 9.472, 11.098], [0.013, 7.947, 17.617], [0.372, 5.057, 13.59], [6.94, 2.942, 11.643], [9.252, 5.818, 6.559], [8.962, 2.128, 7.044], [6.126, 8.268, 10.795], [9.579, 6.025, 13.306], [9.746, 4.379, 5.915], [3.961, 7.389, 9.272], [6.796, 8.162, 7.82], [7.65, 5.815, 6.964], [4.055, 0.388, 8.399], [0.745, 3.134, 7.821], [2.3, 1.934, 9.623], [4.413, 6.494, 22.706], [1.254, 4.105, 20.041], [8.944, 6.766, 16.758], [0.326, 4.048, 18.184], [4.412, 2.61, 24.18], [6.28, 7.342, 19.999], [2.662, 3.906, 23.81], [3.654, 0.389, 16.581], [0.913, 2.611, 24.182], [6.164, 9.157, 23.807], [9.663, 0.127, 22.421], [6.162, 2.656, 22.225], [5.943, 5.752, 18.87], [4.415, 7.862, 24.178], [4.412, 10.302, 24.232], [2.252, 7.933, 15.414], [2.661, 2.655, 22.225], [3.332, 6.401, 15.974], [2.663, 9.156, 23.807], [8.032, 6.598, 20.647], [6.16, 3.906, 23.81], [9.645, 0.568, 19.684], [5.559, 9.139, 19.27], [3.756, 2.244, 15.745], [2.663, 0.128, 22.418], [6.487, 3.019, 19.03], [7.911, 6.492, 22.708], [9.666, 7.907, 22.221], [0.788, 9.241, 19.653], [7.901, 1.36, 20.553], [9.663, 9.154, 23.809], [0.884, 1.245, 20.546], [2.664, 5.379, 22.42], [8.786, 9.323, 19.929], [4.236, 1.25, 20.598], [0.912, 6.492, 22.705], [5.243, 9.934, 16.112], [0.208, 9.417, 14.668], [5.231, 7.29, 16.766], [7.913, 7.861, 24.178], [7.912, 10.303, 24.237], [5.964, 1.208, 19.436], [9.193, 6.666, 14.726], [1.117, 2.678, 14.364], [9.664, 2.654, 22.228], [6.54, 9.143, 17.409], [9.716, 7.535, 19.881], [2.519, 2.426, 20.082], [7.651, 7.608, 18.28], [4.414, 1.243, 22.707], [2.664, 7.906, 22.223], [0.912, 5.052, 24.233], [4.412, 5.052, 24.234], [3.464, 3.466, 17.353], [0.913, 1.242, 22.709], [7.914, 2.612, 24.182], [9.628, 5.704, 18.494], [1.807, 2.484, 18.047], [7.909, 5.052, 24.236], [6.161, 5.378, 22.42], [3.743, 3.916, 19.405], [6.166, 7.907, 22.222], [0.912, 7.861, 24.176], [6.165, 0.13, 22.419], [0.914, 10.302, 24.235], [2.648, 5.691, 19.734], [9.662, 3.906, 23.811], [8.168, 8.771, 16.126], [4.34, 6.754, 20.629], [0.959, 6.674, 20.569], [7.915, 1.244, 22.71], [9.66, 5.379, 22.422], [6.887, 2.778, 16.265], [9.453, 1.288, 12.374], [3.005, 2.147, 13.607], [6.468, 7.648, 14.075], [7.183, 0.416, 17.975], [9.262, -0.034, 15.66], [8.078, 3.626, 20.191], [7.868, 9.326, 12.731], [4.414, 1.585, 18.071], [3.104, 8.867, 20.071], [4.801, 4.854, 16.681], [3.388, 4.152, 12.627], [1.483, 4.809, 10.882], [2.199, 5.168, 17.761], [-0.086, 4.327, 16.18], [9.465, 2.644, 18.826]]}, "run_times": ["melt and quench of 2 cells with the learned potential PET-MAD, 64 runs (160 atoms): 1,852 to 6,949 s each on 4 vCPUs (AMD EPYC, Intel Xeon).", "r²SCAN relaxation, 125 runs (160 atoms): 99 to 931 s each on 16 vCPUs (AMD EPYC, Intel Xeon).", "HSE06 single point, 3 runs (160 atoms): 389 to 431 s each on 16 vCPUs (AMD EPYC)."]}